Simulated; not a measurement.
{"formula": "KMgAs", "space_group": "P4/nmm", "property": "electronic permittivity and Born charges", "method": {"name": "HSE06 perturbation theory, with the ions held, on the structure from r²SCAN+rVV10", "program": "dft", "known_error": "In our tests of HSE06 on 19 crystals without moments, the electronic permittivity was typically 2% from the measured one, and at worst 35% too low."}, "notes": ["The indices and the reflectance, at normal incidence, hold well below the gap and above the vibrations, and the polarisability is by Clausius and Mossotti's relation. A single permittivity is a mean over directions, and the single index and the reflectance follow from the mean electronic permittivity. The principal indices are listed lowest first, and the birefringence is their spread.", "Tensors have x along a and y in the plane of a and b, and a Born tensor is that of the atom at its site's listed position, with a row for each direction of the field.", "The structure's stability wasn't tested in HSE06.", "The remaining notes are on the crystal's structure and ground state.", "The gap in r²SCAN+rVV10 is typically 20 to 30% too narrow, by our tests."], "structure": {"origin_choice": 2, "cell": {"a": 4.531, "c": 7.699}, "sites": [["K", "2c", 0.25, 0.25, 0.3595], ["Mg", "2a", 0.75, 0.25, 0], ["As", "2c", 0.25, 0.25, 0.8081]], "relaxed_in": "r²SCAN+rVV10", "starting_structure": "a calculated one from the Materials Project"}, "values": {"electronic_permittivity": 5.92, "refractive_index": 2.43, "principal_refractive_indices": [2.243, 2.523, 2.523], "birefringence": 0.28, "reflectance_below_the_gap": 0.174, "electronic_polarisability_Å3_per_formula_unit": 11.7, "electronic_permittivity_tensor": [[6.36, 0, 0], [0, 6.36, 0], [0, 0, 5.03]], "born_charges_e": [{"site": "K", "mean": 1.13, "tensor": [[1.02, 0, 0], [0, 1.02, 0], [0, 0, 1.36]]}, {"site": "Mg", "mean": 1.46, "tensor": [[1.91, 0, 0], [0, 1.91, 0], [0, 0, 0.55]]}, {"site": "As", "mean": -2.59, "tensor": [[-2.93, 0, 0], [0, -2.93, 0], [0, 0, -1.91]]}]}, "ground_state": {"method": "r²SCAN+rVV10", "program": "dft", "energy_above_hull_meV_per_atom": 0, "magnetic_order": "none"}, "run_times": {"this_property": ["HSE06 single point (6 atoms, 36 k-points): 10 s on 16 vCPUs (AMD EPYC).", "HSE06 DFPT permittivity and Born charges with their ground state (6 atoms, 36 k-points, 600-point k-mesh for the field's response in a reduced basis, 1,152-point k-mesh for the sum of the electric susceptibility, 18-point k-mesh for the exact exchange in that response): 9.0 min on 16 vCPUs (AMD EPYC).", "Together these used 2.4 vCPU-hours."]}}